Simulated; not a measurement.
{"formula": "Al(C4O4)(OH)·3H2O", "space_group": "P-1", "property": "orbital make-up of the electronic states", "method": {"name": "r²SCAN+rVV10, with Löwdin's projections of the states", "program": "our DFT code", "known_error": "In our tests on 61 crystals, our DFT code and VASP agreed within 0.05 eV on a centre and 1 point on a share nine times in ten, but another choice of orbitals often changes a share by 10 to 60% of itself, and typically moves a centre by 0.1 eV, or by 0.3 for an early metal's d and 0.7 for a metal's p."}, "notes": ["Our DFT code projects the states on free atoms' orbitals, made orthogonal by Löwdin's method, and our own script averages over energy, so counts and shares are approximate.", "A shell's centre is the mean energy of the middle 80% of its filled states, over all its element's atoms, and its marks are the means around their 10% and 90% points. Its count includes its share of the bonds, so a formally empty shell has one too.", "What a shell has below the lowest energy that is counted, as in the 2s bands of N, O and F, is left out, so its count can be short.", "Energies are from the valence-band top, and states are counted down to −12 eV. A shell may have gaps between its marks, so its centre is a mean and needn't be a level. Weight in a distant band can pull a mark far out, and the centre too.", "The shares of the highest filled and the lowest empty state are means over any states that are degenerate with them. Those within 0.3 eV can differ, since a flatter band nearby can outweigh that state.", "The rest of the states lies in shells that aren't named, such as most elements' outer s, or in no orbital, as between the atoms.", "The remaining notes are on the crystal's structure and ground state.", "In a crystal of molecules, the gap in r²SCAN+rVV10 was typically 35 to 45% narrower than by G₀W₀ in our tests."], "values": {"filled_shells": {"Al 3p": {"electrons_per_atom": 0.7, "centre_eV": -6.23, "lower_mark_eV": -9.3, "upper_mark_eV": -3.1}, "H 1s": {"electrons_per_atom": 0.4, "centre_eV": -8.0, "lower_mark_eV": -9.2, "upper_mark_eV": -5.2}, "C 2p": {"electrons_per_atom": 2.2, "centre_eV": -5.95, "lower_mark_eV": -9.8, "upper_mark_eV": -1.1}, "O 2p": {"electrons_per_atom": 4.9, "centre_eV": -4.64, "lower_mark_eV": -8.6, "upper_mark_eV": -1.6}}, "shares_within_0.3_eV_of_the_valence_band_top_percent": {"O 2p": 70, "C 2p": 25, "H 1s": 1, "the rest": 4}, "shares_within_0.3_eV_of_the_conduction_band_bottom_percent": {"C 2p": 67, "O 2p": 29, "the rest": 3}, "shares_of_the_highest_filled_state_percent": {"O 2p": 71, "C 2p": 24, "H 1s": 1, "the rest": 3}, "shares_of_the_lowest_empty_state_percent": {"C 2p": 67, "O 2p": 29, "H 1s": 1, "the rest": 3}}, "structure": {"cell": {"a": 7.164, "b": 7.255, "c": 8.034, "alpha": 96.39, "beta": 105.43, "gamma": 112.6}, "sites": [["Al", "2i", 0.1923, 0.1885, 0.1034], ["H", "2i", 0.1599, 0.9138, 0.8555], ["H", "2i", 0.2318, 0.4571, 0.3648], ["H", "2i", 0.2793, 0.8298, 0.0849], ["H", "2i", 0.2895, 0.5689, 0.2057], ["H", "2i", 0.4017, 0.644, 0.7438], ["H", "2i", 0.4576, 0.7242, 0.9558], ["H", "2i", 0.4905, 0.1121, 0.7775], ["C", "2i", 0.0712, 0.2532, 0.7547], ["C", "2i", 0.0792, 0.3287, 0.5951], ["C", "2i", 0.1212, 0.9307, 0.3482], ["C", "2i", 0.1223, 0.8546, 0.5101], ["O", "2i", 0.1104, 0.9267, 0.9572], ["O", "2i", 0.195, 0.3216, 0.9139], ["O", "2i", 0.2122, 0.4794, 0.5637], ["O", "2i", 0.2344, 0.0972, 0.3183], ["O", "2i", 0.2369, 0.9222, 0.6689], ["O", "2i", 0.2372, 0.4364, 0.2424], ["O", "2i", 0.3799, 0.773, 0.136], ["O", "2i", 0.4851, 0.2613, 0.1435]], "relaxed_in": "r²SCAN+rVV10", "starting_structure": "a calculated one from the Materials Cloud three-dimensional crystals database, as copied in the data set Massive Atomic Diversity"}, "ground_state": {"method": "r²SCAN+rVV10", "program": "our DFT code", "energy_above_hull_meV_per_atom": 132, "magnetic_order": "none"}, "run_times": {"this_property": ["Our DFT code, r²SCAN+rVV10 single point with density of states (40 atoms, 4×4×4 k-mesh, 648-point k-mesh for the density of states): 65 s on 16 vCPUs (AMD EPYC)."]}}